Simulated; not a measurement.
{"formula": "YAgZn3", "space_group": "Cmcm", "property": "optical response and colour of a metal", "method": {"name": "r²SCAN", "program": "dft", "known_error": "In our tests on 21 metals, its reflectance near 633 nm missed the measured one by 4 percentage points in the median, but by 19 to 28 in copper, TiN and AuAl₂, and in an earlier test by 38 in VN."}, "notes": ["The spectrum is that of independent particles, without local fields or spin–orbit coupling. The free electrons' damping isn't calculated, but taken as 0.1 eV. The transitions between bands are smeared by 0.1 eV, and their lifetimes, which would smooth peaks and dips, are left out.", "A reflectance is a flat surface's at normal incidence, and the colour is that of its mirror reflection in daylight. They and ε are means over polarisations. The film is free-standing and has that mean ε, and the sunlight is AM1.5G. The sphere is far smaller than the wavelength, and a value for a range is a mean over photon energy. The dip is the lowest clear local minimum from 390 to 750 nm, and its place is only rough.", "r²SCAN puts the filled d bands of Ag too high, so any transitions from them begin too low, in a true metal by some tenths of an eV.", "The lowest plasmon is taken as the first energy at which ε₁ rises through zero with an ε₂ under 2, or under 5 if that zero is sharp. The strongest peak of energy loss can lie far higher. Over 8 eV ε₁ often grazes zero, so the plasmon can be many eV wide, and another zero could have counted. Its energy hasn't been tested against measurement."], "values": {"unscreened_plasma_energy_of_free_electrons_eV": 4.95, "least_unscreened_plasma_energy_over_polarisations_eV": 4.41, "polarisation_of_plasmon_and_onset": "along c", "lowest_plasmon_eV": 11.84, "interband_onset_eV": null, "reflectance_percent": {"450 nm": 40, "550 nm": 61, "633 nm": 73, "650 nm": 74}, "permittivity_at_633_nm": {"ε1": -12, "ε2": 9.0}, "dip_in_reflectance": {"wavelength_nm": 430, "reflectance_percent": 38}, "interband_ε2": {"0.5 eV": 84, "0.75 eV": 54, "1 eV": 42, "1.25 eV": 30, "1.5 eV": 20, "2 eV": 8.3, "3 eV": 8.5, "5 eV": 7.2}, "plasmonic_quality_−ε1/ε2_at_633_nm": 1.3, "colour_CIELAB": {"L*": 83, "a*": 3, "b*": 21, "C*": 21}, "sunlight_absorbed_by_an_opaque_piece_percent": 31, "daylight_through_a_10_nm_film_percent": 44, "width_of_hyperbolic_range_eV": 0.0, "absorption_of_a_small_sphere_in_water_um2_per_um3": {"400 to 700 nm": 27, "700 to 1350 nm": 3.5}, "mean_interband_ε2_from_800_to_2500_nm": 43}, "structure": {"cell": {"a": 6.321, "b": 10.3, "c": 5.718}, "sites": [["Y", "4c", 0, 0.2311, 0.25], ["Ag", "4c", 0, 0.9027, 0.25], ["Zn", "4c", 0, 0.659, 0.25], ["Zn", "8e", 0.2998, 0, 0]], "relaxed_in": "r²SCAN", "starting_structure": "a calculated one from the Alexandria database"}, "ground_state": {"method": "r²SCAN", "program": "dft", "energy_above_hull_meV_per_atom": 62, "magnetic_order": "none"}, "notes_on_the_results": {"notes": ["The free electrons' plasma energy is 4.95 eV (5.1 along a, 4.4 along b and 5.3 along c). The plasmon is given for light polarised along c, where the crystal conducts best. With the transitions between bands, the lowest plasmon lies at 11.84 eV, where that polarisation's ε₁ rises through zero and ε₂, with the free electrons' part, is 0.85.", "Up to 8 eV, the mean ε₂ of the transitions between bands has a local peak of 11 at 4.0 eV. For light polarised along c, the ε₂ of the transitions between bands is already over 1 at 0.3 eV, the lowest energy that is looked at, so no onset is given. A clear window, in which it stays under 1 just above the plasmon, is looked for only where the plasmon lies under 5 eV.", "At 633 nm, depending on the polarisation, it reflects 77% along a, 70% along b and 72% along c, a contrast of 7 points.", "Between 0.5 and 5 eV, a small sphere of it in water absorbs with its most prominent peak at 2.52 eV, where its cross-section for each volume is 38 μm² per μm³ and ε is −3.4 + 6.1i for the polarisation that absorbs most. By 5 eV that cross-section has risen further, to 74. The sphere's plasmon needs ε₁ near −3.5 and a small ε₂.", "From 2.68 eV to 4.00 eV, ε₁ is negative for one polarisation and positive for another. But to count as hyperbolic it has to be larger in size than ε₂ in both, and no such range is 0.05 eV wide. Within that stretch it comes nearest at 2.84 eV, where ε is −0.09 + 6.7i along a, 2.0 + 7.4i along b and −2.3 + 8.7i along c."]}, "run_times": {"this_property": ["r²SCAN single point with independent-particle optics (10 atoms, 300 k-points, 150-point k-mesh for the optics, 133 bands, k·p interpolation between the k-points): 83 s on 4 vCPUs (AMD EPYC)."]}}